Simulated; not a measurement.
{"material": "amorphous Si₇₄B₁₄Al₁₂ oxide", "nominal_atomic_percent": {"Al": 4.18, "B": 4.88, "O": 65.16, "Si": 25.78}, "how_its_cells_were_made": "The learned potential PET-MAD-S 1.6 cooled 6 melts of about 100 atoms (starting temperature 4300 to 4500 K) at 120 K/ps, with its pressure corrected to DFT's, to 45% of their starting temperature, and then to 300 K in a few ps. VASP, in r²SCAN+rVV10 without spin, then relaxed each glass's atoms and volume at 0 K. Springs kept the hot anions from pairing. So fast a quench leaves more disorder than a real glass has, and the composition may really crystallise or unmix.", "cell": "Number 6 of 6. One cell's values scatter about the glass's.", "atoms_in_the_cell": {"Al": 4, "B": 4, "O": 64, "Si": 26}, "structure": {"method": "A learned potential's quench, last relaxed in r²SCAN+rVV10 by our DFT code.", "cubic_cell_side_angstrom": 11.066, "positions_angstrom": {"Al": [[1.21, 10.41, 7.06], [6.55, 5.34, 1.28], [5.38, 8.98, 2.15], [1.98, 0.64, 10.18]], "B": [[1.54, 2.38, 1.15], [1.49, 3.14, 5.28], [4.59, 4.78, 3.78], [3.39, 9.7, 3.96]], "O": [[6.91, 10.74, 5.23], [5.41, 1.62, 0.94], [10.17, 0.82, 0.95], [10.67, 4.55, 10.75], [8.28, 7.15, 9.82], [8.24, 6.85, 7.21], [7.05, 2.3, 5.58], [6.3, 5.74, 5.91], [3.75, 8.58, 1.61], [2.63, 8.68, 4.36], [1.26, 3.63, 1.64], [0.19, 2.74, 5.56], [1.04, 8.12, 1.78], [6.68, 7.96, 2.66], [4.57, 1.53, 5.37], [1.95, 6.84, 6.04], [0.6, 9.17, 6.0], [7.44, 0.45, 10.45], [1.79, 9.44, 8.38], [3.64, 0.28, 10.23], [9.34, 9.48, 0.01], [5.77, 10.85, 8.75], [2.28, 0.3, 6.08], [4.56, 10.17, 6.32], [6.32, 5.63, 8.52], [3.99, 3.89, 0.35], [0.8, 10.29, 10.68], [8.14, 9.51, 8.78], [7.93, 5.78, 2.15], [8.78, 4.77, 8.88], [1.88, 1.35, 2.0], [8.91, 2.67, 10.6], [2.01, 4.19, 5.97], [0.34, 7.32, 4.12], [5.33, 6.25, 0.39], [2.71, 6.17, 1.16], [10.46, 2.86, 8.53], [2.1, 8.01, 10.53], [5.28, 3.73, 4.26], [0.43, 0.56, 4.13], [6.19, 10.27, 1.39], [5.32, 3.59, 6.95], [3.02, 10.94, 3.61], [10.65, 8.3, 9.3], [10.78, 0.56, 6.88], [1.32, 0.9, 8.58], [6.38, 8.3, 5.87], [1.42, 2.09, 10.91], [7.82, 1.42, 1.72], [9.11, 1.04, 5.1], [9.98, 0.38, 9.39], [7.88, 0.71, 7.55], [3.67, 5.52, 4.46], [5.29, 2.35, 9.62], [2.23, 2.47, 4.34], [4.9, 5.12, 2.46], [8.23, 6.95, 4.54], [4.85, 9.48, 3.9], [3.95, 5.71, 7.13], [10.91, 5.76, 2.05], [9.79, 3.3, 1.88], [3.9, 1.26, 7.82], [9.46, 7.89, 2.45], [6.62, 3.87, 0.4]], "Si": [[2.46, 7.79, 1.05], [9.71, 3.74, 9.7], [4.67, 0.91, 9.18], [9.08, 8.57, 9.72], [10.92, 4.36, 1.3], [5.47, 5.18, 7.2], [5.53, 2.81, 5.55], [5.73, 9.66, 5.35], [7.89, 6.09, 8.62], [1.9, 1.05, 3.58], [4.1, 5.4, 0.98], [10.67, 1.24, 5.33], [3.81, 0.55, 6.4], [7.73, 0.89, 5.92], [1.33, 8.05, 5.16], [10.85, 1.32, 8.39], [6.68, 0.61, 0.86], [8.06, 7.19, 2.93], [2.89, 5.56, 5.91], [10.26, 10.79, 10.87], [7.37, 10.95, 8.9], [9.12, 2.09, 1.05], [1.08, 8.88, 9.66], [7.33, 6.99, 5.86], [5.34, 2.98, 0.05], [10.96, 7.28, 2.58]]}}, "density": {"method": "The volume that VASP's r²SCAN+rVV10 gave after the learned potential's quench.", "known_error": "It was 4% from the measured density (root mean square) in 45 oxide glasses and dense films.", "g_per_cm3": 2.33}, "thermal_conductivity": {"method": "Calculated by the harmonic theory of Allen and Feldman, in r²SCAN+rVV10 without spin, by our plane-wave PAW DFT code. That relaxed the cell's atoms again at its volume, to 0.003 eV/Å, and found its force constants by perturbation theory, at 500 eV and Γ. They were interpolated to 4×4×4 wavevectors, with the long-ranged forces of the Born charges. A mode's diffusivity sums its couplings to the others by the heat flux, and we gave that sum's delta function a Gaussian's standard deviation of 1.6 meV, which is four spacings of the lower half of the modes. The modes have Bose–Einstein statistics, and the structure is frozen at every temperature. Anharmonicity, the long free paths of sound waves, any electrons' heat and a film's interfaces are left out.", "known_error": "It usually reads low, and it failed its check on films. For about 55 bulk oxide glasses at room temperature, it gave a median 0.8 of the measured value, and 0.65 to 1.1 for eight in ten. About a quarter of those were measured as diffusivities, which we multiplied by our own heat capacities. For 19 oxide and nitride films the median was 0.8 too, but that range was 0.5 to 1.6, and it predicted the changes between one laboratory's films no better than assuming none. In–Zn and In–Ga–Zn oxides read 0.45 to 0.75, and no oxide of Hf or Zr could be checked. Other temperatures are nearly unchecked, and the cold values can be much lower still, as Si₃N₄'s was at 100 K.", "at_300_k_w_per_m_k": 0.866, "along_x_y_and_z_at_300_k_w_per_m_k": [0.972, 0.958, 0.669], "by_temperature_w_per_m_k": {"100 K": 0.425, "150 K": 0.595, "200 K": 0.714, "250 K": 0.8, "300 K": 0.866, "400 K": 0.959, "500 K": 1.02, "600 K": 1.06}}, "dielectric_response": {"method": "Perturbation theory in r²SCAN+rVV10 by our DFT code, on a shifted 2×2×2 mesh, with the ions' part from the harmonic modes at Γ. One soft mode can dominate that part in a cell.", "known_error": "These weren't themselves checked against measurements. In 356 oxide cells both constants were a median 2% above those of a method in VASP, whose static constant erred by about 25% against measured oxides. That one was 1.6 to 1.8 times too high for five of nine films with much La or Zr, and only 0.4 to 0.6 of the four highest measured constants, those of Nb₂O₅, SrTa₂O₆, LaLuO₃ and a bismuth borate.", "electronic_dielectric_constant": 2.24, "static_dielectric_constant": 4.26, "mean_born_charges_e": {"Al": 2.67, "B": 2.24, "O": -1.6, "Si": 3.19}}, "run_times": ["r²SCAN+rVV10 relaxation, perturbation theory with a field and Allen–Feldman sums in our DFT code (98 atoms): 400 s on 16 vCPUs (AMD EPYC)."]}